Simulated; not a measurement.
{"formula": "In2(CN2)3", "space_group": "R-3c", "property": "point defect", "of": {"defect": "N vacancy"}, "method": {"name": "HSE06 supercell at one k-point, with the atoms held where r²SCAN left them after a search in PBEsol, and corrected for its size", "program": "VASP 6.6.1, with our DFT code for the band gap and the permittivities, and pydefect 0.10.1 for the correction", "known_error": "Seven anion vacancies' levels were 0.5 eV from measured ones on average."}, "notes": ["Charges from +3 to −3 were calculated, in a supercell of 66 atoms whose images lie 10.3 Å apart. There, at one mean-value k-point, away from Γ, VASP relaxed 13 defect structures with PBEsol, and then, with r²SCAN, the best at each charge that the defect held. A relaxation stops, often at its first step in the second functional, once it is predicted to gain under 4 meV more in the first or 8 meV in the second, and that gain is counted. One that runs out of steps may have up to 50 meV left. The size correction (after Kumagai and Oba) uses a static permittivity of 6.3 to 14.2 by axis.", "Only the nearest neighbours are listed, so longer bonds may be left out.", "The remaining notes are on the crystal's structure and ground state.", "The gap in r²SCAN is typically 20 to 30% too narrow, by our tests."], "caution": "Some of these results are doubtful; see the notes after them.", "values": {"host_band_gap_eV": 3.37, "stable_charges": null, "transition_levels": [{"charges": "+1/-2", "above_valence_band_eV": null, "below_conduction_band_eV": null}]}, "structure": {"cell": {"a": 6.094, "c": 28.914}, "sites": [["In", "12c", 0, 0, 0.1638], ["C", "18e", 0.303, 0, 0.25], ["N", "36f", 0.0047, 0.3987, 0.9574]], "relaxed_in": "r²SCAN", "starting_structure": "a calculated one from the Alexandria database"}, "ground_state": {"method": "r²SCAN", "program": "our DFT code", "energy_above_hull_meV_per_atom": 0, "magnetic_order": "none"}, "notes_on_the_results": {"notes": ["VASP then ran HSE06 on three of the defect's structures and on the perfect cell, with the atoms held. Those are the states that were stable in r²SCAN or might become so, and the hybrid hasn't tested any other charge. The valence-band top is the perfect cell's highest level, moved by r²SCAN's step from its k-point to the true top, and the gap of 3.4 eV is HSE06's by our DFT code.", "The study in r²SCAN has these doubts. At a charge of −1 the search missed a lower structure, that of the next charge, so its energy and levels aren't settled. Whether a charge more negative than 0 is stable isn't known, since that turns on an energy that this method can't give. The hybrid ran only on its structures, so a level beside a charge of −1 isn't settled here either.", "As the Fermi level rises through the gap, the defect's charge seems to go from +1 to −2. (+1/−2) isn't settled: at a charge of 0, the search for a trapped electron found only one that has at most a quarter of its orbital on any one atom, and whose depth this method can't give. Such a carrier can still be a small polaron that one atom shares with its neighbours. By r²SCAN or r²SCAN+rVV10, with the self-interaction taken out, most that we examined had over two thirds of their orbital on seven atoms. The charge of −2 may not be stable at all, since the state at a charge of 0 may lie lower.", "Counting from the valence-band top, the study from r²SCAN's energies, in the same gap, has (+1/−2) unsettled at 3.05 eV. Not all of that study's levels are settled.", "At a charge of +1, its nearest C (at first 1.22 Å away) moves about 0.4 Å inwards. At a charge of −2, with one unpaired electron and 67% of the atoms' spin on one N and two In, one N atom nearby moves 1.7 Å, to lie between two empty sites, and then has 1 C at 1.19 Å, while one other N atom moves 1.0 Å.", "These further numbers aren't settled. By HSE06's own states, at +1, −1 and −2, (+1/−2) lies 0.21 eV below the conduction-band bottom.", "HSE06 often makes so wide a gap too narrow, by a few tenths of an eV or, in the widest, by over 2 eV, so levels may lie further from one edge or both than is given, and one just inside the true gap may be missed."]}, "run_times": {"this_property": ["Our DFT code, r²SCAN single point (22 atoms, 32 k-points): 6 s on 4 vCPUs (Intel Xeon Platinum 8375C).", "Our DFT code, HSE06 single point with band energies (22 atoms, 32 k-points, bands at 1 k-point): 28 s on 16 vCPUs (AMD EPYC).", "Our DFT code, r²SCAN single point with band energies (22 atoms, 64 k-points, bands at 4 k-points): 2 s on one H100 GPU.", "Our DFT code, r²SCAN DFPT Γ-point phonons, permittivity and Born charges with their ground state (22 atoms, 49 k-points, further k-points of its own for the field's response): 2.1 min on 4 vCPUs (AMD EPYC).", "pydefect, finite-size charge corrections, 22 runs: 2 to 3 s each on 4 vCPUs, summing to 51 s.", "Its runs, timed or not, include those on the perfect crystal, and the semilocal search for the defect's structures."]}}